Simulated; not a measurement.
{"subject": "A step of wet etching: the B–O bond of B(OH)₂–OSi(OH)₃, attacked in water by HF₂⁻, with 4 further water molecules", "context": "The cluster is a free molecule that stands for one site of borosilicate glass, with no lattice to hold it. The etchant is met in buffered and dilute HF. Clusters and etchants are crossed systematically, so this needn't be a workable etch, and one step's rate isn't a film's etch rate.", "cluster_smiles": "O[Si](O)(O)[O:2][B:1](O)O", "etchant_smiles": "[F-:3].F", "numbered_atoms": "1 is the centre, 2 leaves it, and 3 or an atom like it attacks. Protons on N, O, S and halogens are free to move, so the names are of the starting forms.", "total_charge": -1, "method": {"search": "A learned potential (OrbMol-v2), with a correction for the solvent that we fitted to DFT, searched at random for the complexes, intermediates and saddles, with protons passing directly or by way of the other molecules. It kept only paths on which the named etchant breaks the named bond, though a water may bind the centre too, and which leave the cluster's other bonds whole. So an attack by another of the molecules, on another bond or on a capping group may be faster. Most of that search ran on a quicker network that we taught to copy the potential, which then refined the lowest. All structures are closed shells, so no path by way of radicals, or of the solid's own electrons and holes, was searched.", "structures_and_vibrations": "B3LYP-D4 in PySCF, in a C-PCM continuum of water with SMD's radii (but at least 2 Å for metals), then converged the lowest candidates, followed each saddle downhill to both its ends by relaxations in short steps, and gave the vibrations, by differences of its forces. Its basis is def2-SVP on H to F, and def2-TZVP on heavier atoms without the main groups' f functions, with diffuse functions on N, chalcogens and halogens. Every structure, vibration and energy here is from DFT or beyond. ", "energies": "Final energies are single points by PySCF, in the def2-TZVPD basis with density fitting, in SMD's continuum of water at 25 °C, with SMD18's radii for Br and I and at least 2 Å for each metal. Elements past Kr have def2's scalar-relativistic core potentials, and there is no other relativity, no spin–orbit coupling and no counterpoise correction. The second continuum is C-PCM, with 1.2 times the van der Waals radii (1.32 Å for H, and at least 2.4 Å for metals) and no surface tensions. The values in a vacuum are on the same structures. There most ions with two or more negative charges don't bind their last electrons, which only the basis holds in. CCSD(T) is a composite estimate of its basis limit in a vacuum, with ωB97M-V's solvation energy added: Hartree–Fock in quadruple zeta, MP2's correlation extrapolated from triple and quadruple zeta (both by PySCF), and Psi4's DLPNO-CCSD(T) less its local MP2 in triple zeta, with its normal cut-offs, but for a tight one on pairs and looser ones on triples. The bases are jun-cc-pV(n+d)Z for H, B to F and Al to Cl, cc-pwCVnZ for the d block, and aug-cc-pwCVnZ less its highest diffuse shell for the heavier p block, with core potentials from Cu on. The d block's outer cores and the heavier p block's d shells are correlated, and other cores are frozen. On 14 small reactions of ours, the local approximation was 0.014 eV (0.6% of their mean size) from canonical CCSD(T) on average, and at most 0.04 eV (3%), and bound every complex a little too weakly.", "charges_and_bond_orders": "Charges, Wiberg's bond orders (both in intrinsic atomic orbitals) and frontier levels are ωB97M-V's in SMD. Atoms are numbered by their lines in that point's own structure, and angles are in degrees.", "free_energies": "A free energy adds to each method's energy the zero-point and thermal terms of a rigid rotor and harmonic oscillator, with Grimme's free-rotor entropy for soft modes, at 1 mol/L. Each state is the lowest arrangement that was found for it, with no symmetry number or entropy of conformers, so values are for one bond. Changes of conformer and of hydrogen bonds, the moves of protons away from an intermediate's centre or within the reactants' and products' complexes, and a metal's uptake of water are all taken to be fast.", "barriers_and_rates": "The barrier is the largest rise in free energy along the path, from the separate reactants, their complex, or any intermediate that is reached before that rise's top. B3LYP-D4, with estimated thermal terms, judges which minima off the path are so reached. But where such a minimum seemed deep enough to raise the barrier, and its way in lay within about 30 kJ/mol of that top, ωB97M-V at 25 °C settles it for all methods. Every method's barrier is along the path that is lowest by ωB97M-V, which needn't be its own lowest. Rates are Eyring's, with no tunnelling or recrossing. The continuum is that of pure water at 25 °C at every temperature, which is a rough stand-in for a hot or concentrated bath, and its own entropy is counted in the energy. Bringing molecules together costs a gas's entropy here, so a barrier from the separate reactants probably grows too fast with temperature, by roughly 15 kJ/mol in 100 K, and these rates give no reliable activation energy."}, "known_errors": "These calculations missed their check against measurements, in every method. On 31 measured rates of molecules in water, ωB97M-V's barriers are 13 kJ/mol (17%) off on average, which is over a hundredfold in rate. It orders 49 of 53 clearly different pairs of molecules' rates rightly, but its differences are about as far off as the measured ones are large. Against 19 etch rates of Si, Ge and their compounds, each taken as one site's barrier, it's 27 kJ/mol (30%) off, and orders only 16 of 21 clear pairs rightly, so it doesn't predict selectivities. Its 22 activation energies are 30 kJ/mol (51%) too low on average. No molecule tested an oxidation, fluoride's attack on Si, or any bond of Si or Ge but Si–O, and nothing tested HfO₂, ZrO₂, a low-k film or any III–V compound but AlN. For four reactions of fluoroborates, ωB97M-V's barriers are 16 kJ/mol (17%) off on average. In our own tests, three new searches in place of the one, with an earlier and less thorough way of following them up, moved 102 barriers by 4 kJ/mol (6%) on average, 13 of them by over 10, and by at most 26. Converging and vibrating the structures again in a triple-zeta basis on every atom moved 21 smaller cases' barriers by 1.2 kJ/mol (1.4%) on average, and by at most 4. The forces leave out the grid's response. Adding it, on a finer grid, moved 34 structures' free energies by 0.3 kJ/mol on average (0.4% of a typical barrier), and by at most 3.", "separate_reactants": {"about": "The zero of every level is the cluster alone at 1 mol/L, and the etchant together with its waters at 1 mol/L, each in the continuum. The etchant's waters are arranged as in a further search, for forms with fewer hydrogen bonds, whose softer vibrations lower the free energy. ", "cluster": {"centre": "B2", "centre's_charge": 0.99, "centre's_neighbours": [{"atoms": "B2–O4", "group": "O(Si), which leaves", "length_ang": 1.375, "bond_order": 0.94, "charge": -0.89, "hydrogen_bonds_accepted": 0}, {"atoms": "B2–O1", "group": "OH", "length_ang": 1.367, "bond_order": 1.01, "charge": -0.75, "hydrogen_bonds_accepted": 0, "angle_from_the_leaving_atom": 121}, {"atoms": "B2–O3", "group": "OH", "length_ang": 1.369, "bond_order": 1.0, "charge": -0.75, "hydrogen_bonds_accepted": 0, "angle_from_the_leaving_atom": 119}], "highest_filled_eV": -11.565, "lowest_empty_eV": 0.49}, "etchant_with_its_waters": {"molecules": "HF₂⁻ + 4 H₂O", "highest_filled_eV": -11.241, "imaginary_modes_counted_as_real_per_cm": ["29i", "7i"]}}, "mechanism": "associative: the centre takes a new group, and the bond breaks afterwards", "lowest_path_found": [{"point": "the reactants' complex", "molecules": "BSiH₅O₆ + HF₂⁻ + 4 H₂O", "free_energy_at_25_C_kJ_per_mol": {"ωB97M-V": 13.0, "PBE0-D3(BJ)": 3.1, "r²SCAN-D4": -0.2, "LC-ωPBE-D3(BJ)": 15.6, "ωB97M-V in C-PCM": 2.7}, "energy_without_thermal_terms_by_ωB97M-V_kJ_per_mol": -67.7, "centre": "B6", "centre's_charge": 0.97, "centre's_neighbours": [{"atoms": "B6–O5", "group": "O(Si), which leaves", "length_ang": 1.371, "bond_order": 0.95, "charge": -0.88, "hydrogen_bonds_accepted": 0}, {"atoms": "B6–O7", "group": "OH", "length_ang": 1.36, "bond_order": 1.05, "charge": -0.77, "hydrogen_bonds_accepted": 0, "angle_from_the_leaving_atom": 122}, {"atoms": "B6–O8", "group": "OH", "length_ang": 1.382, "bond_order": 0.96, "charge": -0.73, "hydrogen_bonds_accepted": 1, "angle_from_the_leaving_atom": 119}]}, {"point": "saddle 1", "what": "Between the two ends of its descents, B6–F10 forms and H27 moves from O14 to F9.", "unstable_mode_per_cm": "262i", "that_mode_mostly_changes": ["B6–F10"], "free_energy_at_25_C_kJ_per_mol": {"ωB97M-V": 45.4, "PBE0-D3(BJ)": 40.7, "r²SCAN-D4": 27.5, "LC-ωPBE-D3(BJ)": 50.0, "ωB97M-V in C-PCM": 42.8}, "energy_without_thermal_terms_by_ωB97M-V_kJ_per_mol": -45.6, "centre": "B6", "centre's_charge": 0.92, "centre's_neighbours": [{"atoms": "B6–O5", "group": "O(Si), which leaves", "length_ang": 1.404, "bond_order": 0.88, "charge": -0.89, "hydrogen_bonds_accepted": 0}, {"atoms": "B6–O7", "group": "OH", "length_ang": 1.389, "bond_order": 0.96, "charge": -0.79, "hydrogen_bonds_accepted": 0, "angle_from_the_leaving_atom": 118}, {"atoms": "B6–O8", "group": "OH", "length_ang": 1.408, "bond_order": 0.89, "charge": -0.74, "hydrogen_bonds_accepted": 1, "angle_from_the_leaving_atom": 115}, {"atoms": "B6–F10", "group": "F", "length_ang": 1.926, "bond_order": 0.28, "charge": -0.6, "hydrogen_bonds_accepted": 2, "angle_from_the_leaving_atom": 100}], "other_changing_bonds": [{"atoms": "F9–H27", "length_ang": 1.324, "bond_order": 0.27}, {"atoms": "O14–H27", "length_ang": 1.077, "bond_order": 0.57}]}, {"point": "intermediate 1", "what": "an adduct", "molecules": "BSiH₅O₆F⁻ + HF + 4 H₂O", "free_energy_at_25_C_kJ_per_mol": {"ωB97M-V": 7.8, "PBE0-D3(BJ)": 6.6, "r²SCAN-D4": -2.0, "LC-ωPBE-D3(BJ)": 12.4, "ωB97M-V in C-PCM": -3.2}, "energy_without_thermal_terms_by_ωB97M-V_kJ_per_mol": -76.0, "centre": "B6", "centre's_charge": 0.93, "centre's_neighbours": [{"atoms": "B6–O5", "group": "O(Si), which leaves", "length_ang": 1.46, "bond_order": 0.76, "charge": -0.91, "hydrogen_bonds_accepted": 1}, {"atoms": "B6–O7", "group": "OH", "length_ang": 1.482, "bond_order": 0.73, "charge": -0.71, "hydrogen_bonds_accepted": 1, "angle_from_the_leaving_atom": 111}, {"atoms": "B6–O8", "group": "OH", "length_ang": 1.448, "bond_order": 0.82, "charge": -0.77, "hydrogen_bonds_accepted": 1, "angle_from_the_leaving_atom": 109}, {"atoms": "B6–F9", "group": "F", "length_ang": 1.452, "bond_order": 0.68, "charge": -0.52, "hydrogen_bonds_accepted": 0, "angle_from_the_leaving_atom": 109}]}, {"point": "saddle 2", "what": "Between the two ends of its descents, B6–O5 breaks and H20 moves from F10 to O5.", "unstable_mode_per_cm": "201i", "that_mode_mostly_changes": ["O5–B6"], "free_energy_at_25_C_kJ_per_mol": {"ωB97M-V": 39.7, "PBE0-D3(BJ)": 37.7, "r²SCAN-D4": 27.9, "LC-ωPBE-D3(BJ)": 47.5, "ωB97M-V in C-PCM": 31.5}, "energy_without_thermal_terms_by_ωB97M-V_kJ_per_mol": -47.4, "centre": "B6", "centre's_charge": 0.99, "centre's_neighbours": [{"atoms": "B6–O5", "group": "OH(Si), which leaves", "length_ang": 1.994, "bond_order": 0.28, "charge": -0.86, "hydrogen_bonds_accepted": 0}, {"atoms": "B6–O7", "group": "OH", "length_ang": 1.386, "bond_order": 0.93, "charge": -0.76, "hydrogen_bonds_accepted": 1, "angle_from_the_leaving_atom": 102}, {"atoms": "B6–O8", "group": "OH", "length_ang": 1.383, "bond_order": 0.95, "charge": -0.77, "hydrogen_bonds_accepted": 0, "angle_from_the_leaving_atom": 103}, {"atoms": "B6–F9", "group": "F", "length_ang": 1.378, "bond_order": 0.78, "charge": -0.48, "hydrogen_bonds_accepted": 0, "angle_from_the_leaving_atom": 95}], "other_changing_bonds": [{"atoms": "O5–H20", "length_ang": 1.024, "bond_order": 0.65}, {"atoms": "F10–H20", "length_ang": 1.474, "bond_order": 0.18}]}, {"point": "the products' complex", "molecules": "SiH₄O₄ + BH₂O₂F + F⁻ + 4 H₂O", "free_energy_at_25_C_kJ_per_mol": {"ωB97M-V": 21.4, "PBE0-D3(BJ)": 14.3, "r²SCAN-D4": 8.7, "LC-ωPBE-D3(BJ)": 28.1, "ωB97M-V in C-PCM": 15.9}, "energy_without_thermal_terms_by_ωB97M-V_kJ_per_mol": -63.0, "centre": "B6", "centre's_charge": 1.05, "centre's_neighbours": [{"atoms": "B6–O5", "group": "OH(Si), which leaves", "length_ang": 3.49, "bond_order": 0, "charge": -0.95, "hydrogen_bonds_accepted": 0}, {"atoms": "B6–O7", "group": "OH", "length_ang": 1.357, "bond_order": 1.01, "charge": -0.75, "hydrogen_bonds_accepted": 1}, {"atoms": "B6–O8", "group": "OH", "length_ang": 1.349, "bond_order": 1.06, "charge": -0.76, "hydrogen_bonds_accepted": 0}, {"atoms": "B6–F9", "group": "F", "length_ang": 1.362, "bond_order": 0.81, "charge": -0.47, "hydrogen_bonds_accepted": 0}]}], "barrier": {"at_25_C_kJ_per_mol": {"ωB97M-V": 45.4, "PBE0-D3(BJ)": 40.7, "r²SCAN-D4": 29.9, "LC-ωPBE-D3(BJ)": 50.0, "ωB97M-V in C-PCM": 42.8}, "range_over_the_methods_kJ_per_mol": 20.1, "that_range_as_percent_of_ωB97M-V's_barrier": 44, "by_ωB97M-V_it_runs": "from the separate reactants to saddle 1", "its_parts_by_ωB97M-V_kJ_per_mol": {"energy_in_a_vacuum": -87.2, "the_continuum": 41.6, "zero_point_energy": 19.4, "thermal_enthalpy": -11.4, "minus_T_times_entropy": 83.0}, "the_same_rise_by_the_structures'_B3LYP-D4_kJ_per_mol": 32.0}, "rates": [{"celsius": 25, "barrier_by_ωB97M-V_kJ_per_mol": 45.4, "log10_of_the_rate_per_second_with_1_mol_per_L_of_etchant": {"ωB97M-V": 4.8, "PBE0-D3(BJ)": 5.7, "r²SCAN-D4": 7.6, "LC-ωPBE-D3(BJ)": 4.0, "ωB97M-V in C-PCM": 5.3}, "log10_of_the_dilute_rate_constant_from_the_separate_reactants_by_ωB97M-V_L_per_mol_s": 4.8}, {"celsius": 80, "barrier_by_ωB97M-V_kJ_per_mol": 59.7, "log10_of_the_rate_per_second_with_1_mol_per_L_of_etchant": {"ωB97M-V": 4.0, "PBE0-D3(BJ)": 4.7, "r²SCAN-D4": 6.7, "LC-ωPBE-D3(BJ)": 3.3, "ωB97M-V in C-PCM": 4.4}}], "net_reaction": {"about": "That bond's reaction with the neutral reagent, between separate molecules in the continuum with no explicit water, each at 1 mol/L but for water, which is pure. Against eight measured equilibria, ωB97M-V's net reactions are 28 kJ/mol (109%) too favourable for the four in which HF replaces a borate's OH, and 6 (47%) off on average for the rest. Against the NBS tables (Wagman et al., J. Phys. Chem. Ref. Data 11, Suppl. 2, 1982), ωB97M-V in SMD hydrates a lone HF 14 kJ/mol (43%) too weakly, and a water 4 kJ/mol (16%) too strongly, which by itself makes the side with HF too high.", "smiles": "F + OB(O)O[Si](O)(O)O >> OB(O)F + O[Si](O)(O)O", "free_energy_at_25_C_kJ_per_mol": {"ωB97M-V": -24.8, "PBE0-D3(BJ)": -24.6, "r²SCAN-D4": -27.4, "LC-ωPBE-D3(BJ)": -23.5, "CCSD(T)": -23.3, "ωB97M-V in C-PCM": -20.8}, "energy_without_thermal_terms_by_ωB97M-V_kJ_per_mol": -15.8}, "other_saddles_or_held_points": {"about": "These are the structures' own B3LYP-D4 energies, with no thermal terms, above the reactants' complex. None is on the paths above.", "list": [{"between": ["intermediate 1", "an adduct"], "is_a_saddle": true, "energy_kJ_per_mol": 62.3, "changing_bonds_ang": ["F–H 3.25"]}]}, "starts_in_the_search": 9801, "series": ["B–OSi(OH)₃, with OH or F on the centre, in which what changes is the number of F groups on the centre", "B(OH)₂ bound to a bridge, in which what changes is the group that leaves", "B(OH)₂–OSi(OH)₃ with each etchant"], "structures_ang": {"the separate cluster": ["O 2.422 1.452 0.560", "B 1.533 0.458 0.258", "O 1.956 -0.838 0.142", "O 0.203 0.745 0.060", "Si -1.135 -0.137 -0.262", "O -1.400 -1.011 1.094", "O -0.992 -1.056 -1.603", "O -2.360 0.864 -0.652", "H 2.009 2.328 0.617", "H 2.907 -0.954 0.293", "H -2.158 -1.614 1.121", "H -0.351 -1.783 -1.606", "H -2.633 1.546 -0.021"], "the reactants' complex": ["O 2.562 0.163 -1.213", "Si 1.368 -0.399 -0.263", "O 2.068 -1.474 0.728", "O 0.190 -1.042 -1.210", "O 0.666 0.776 0.637", "B 0.009 1.977 0.565", "O -1.174 2.185 1.202", "O 0.588 3.006 -0.154", "F -0.900 -1.022 3.786", "F -2.220 0.008 2.203", "O 0.524 -2.858 2.408", "O -2.110 -1.537 0.033", "O 1.609 2.212 -2.701", "O -0.440 0.495 -3.444", "H 2.325 0.917 -1.817", "H 1.491 -1.996 1.353", "H -0.680 -1.249 -0.759", "H -0.249 -0.007 -4.251", "H 0.058 3.818 -0.139", "H -1.550 1.366 1.618", "H -0.126 -3.383 1.916", "H -0.011 -2.219 2.933", "H -2.148 -2.453 0.347", "H -2.172 -0.982 0.850", "H 1.233 2.665 -1.920", "H 0.854 1.699 -3.075", "H -1.512 -0.537 3.070", "H -0.252 -0.129 -2.704"], "saddle 1": ["O -0.539 -1.214 -1.174", "Si 0.696 -0.160 -1.496", "O 0.682 0.291 -3.066", "O 2.137 -0.874 -1.267", "O 0.513 1.097 -0.485", "B -0.503 1.815 0.166", "O -0.268 2.260 1.460", "O -1.291 2.629 -0.669", "F 1.182 0.381 2.759", "F -1.753 0.385 0.491", "O 2.892 -0.998 1.298", "O -1.465 1.945 -3.327", "O 0.000 -3.005 0.872", "O -0.761 -0.959 2.333", "H -1.214 -0.766 -0.604", "H -0.092 0.863 -3.307", "H 2.434 -0.966 -0.319", "H -0.467 -1.803 1.860", "H -1.924 3.175 -0.181", "H 0.333 1.652 1.949", "H 2.830 -1.901 1.645", "H 2.266 -0.466 1.858", "H -1.510 2.239 -2.385", "H -2.292 1.463 -3.480", "H -0.613 -3.757 0.870", "H -0.162 -2.531 0.023", "H 0.125 -0.393 2.568", "H -1.236 -0.402 1.610"], "intermediate 1": ["O 1.132 1.786 1.790", "Si -0.323 1.073 1.585", "O -0.804 0.501 3.038", "O -1.354 2.245 1.053", "O -0.201 -0.133 0.504", "B -1.208 -0.812 -0.306", "O -0.867 -0.722 -1.746", "O -1.294 -2.194 0.118", "F -2.485 -0.144 -0.127", "F 0.927 -2.047 -2.530", "O 2.246 1.875 -0.727", "O 2.309 -0.831 -0.446", "O -0.061 1.823 -2.279", "O -1.532 -2.104 2.844", "H 1.619 1.974 0.951", "H -1.058 -0.461 3.053", "H -2.164 1.908 0.638", "H -0.621 0.209 -1.988", "H -1.963 -2.686 -0.379", "H 0.092 -1.461 -2.166", "H 2.457 0.906 -0.738", "H 3.056 2.336 -0.991", "H 1.448 -0.667 0.003", "H 2.040 -1.315 -1.253", "H 0.163 1.978 -3.209", "H 0.790 1.914 -1.790", "H -0.889 -2.716 3.233", "H -1.455 -2.235 1.864"], "saddle 2": ["O 1.081 1.261 -1.031", "Si -0.122 1.639 0.015", "O 0.401 2.731 1.105", "O -1.379 2.355 -0.731", "O -0.640 0.252 0.755", "B -1.833 -1.124 -0.057", "O -1.393 -1.139 -1.371", "O -3.096 -0.638 0.227", "F -1.418 -2.136 0.780", "F 0.992 -0.643 2.418", "O 2.252 -2.273 0.856", "O -2.287 0.970 -2.865", "O 1.299 -1.411 -1.493", "O 2.161 1.631 2.836", "H 1.212 0.308 -1.260", "H 1.078 2.421 1.765", "H -1.725 1.934 -1.560", "H -0.437 -1.370 -1.472", "H -3.422 -0.025 -0.448", "H -0.008 -0.157 1.450", "H 1.777 -1.674 1.501", "H 1.968 -3.171 1.085", "H -1.763 1.091 -3.671", "H -1.967 0.124 -2.470", "H 1.682 -1.801 -0.657", "H 1.804 -1.781 -2.232", "H 1.761 0.718 2.773", "H 2.022 1.910 3.754"], "the products' complex": ["O 1.217 1.454 -0.789", "Si -0.055 1.987 0.103", "O 0.485 3.184 1.082", "O -1.205 2.689 -0.818", "O -0.723 0.750 0.938", "B -2.036 -1.971 -0.809", "O -1.341 -1.359 -1.801", "O -1.565 -2.575 0.301", "F -3.388 -1.986 -0.969", "F 0.943 -0.374 2.545", "O 1.039 -2.346 0.958", "O -2.159 1.114 -2.801", "O 1.285 -1.190 -1.427", "O 2.031 1.951 2.976", "H 1.256 0.502 -1.049", "H 1.076 2.865 1.812", "H -1.565 2.151 -1.570", "H -0.350 -1.336 -1.696", "H -0.589 -2.516 0.480", "H -0.116 0.270 1.575", "H 1.503 -3.108 1.334", "H 1.068 -1.608 1.645", "H -1.695 1.259 -3.640", "H -1.896 0.209 -2.517", "H 1.377 -1.698 -0.578", "H 1.919 -1.566 -2.056", "H 1.654 1.030 2.885", "H 1.832 2.219 3.886"]}, "run_times": ["search by a learned potential (OrbMol-v2) plus a model of solvation (28 atoms): 808 s on 32 vCPUs (AMD EPYC).", "convergence of saddles, with the descents to their ends, by B3LYP-D4 in C-PCM water, in PySCF, 4 runs (28 atoms): 666 to 1,078 s each on 8 vCPUs (AMD EPYC).", "relaxation of the lowest candidates by B3LYP-D4 in C-PCM water, in PySCF, 3 runs (28 atoms): 401 to 494 s each on 8 vCPUs (AMD EPYC, Intel Xeon).", "vibrations by B3LYP-D4 in C-PCM water, in PySCF, 5 runs (28 atoms): 408 to 820 s each on 32 vCPUs (AMD EPYC).", "def2-TZVPD single points in PySCF, in four functionals in SMD water, and in ωB97M-V also in C-PCM and a vacuum, 6 runs (28 atoms): 666 to 861 s each on 8 vCPUs (AMD EPYC, Intel Xeon).", "search by a learned potential (OrbMol-v2) plus a model of solvation, 2 runs (13 to 15 atoms): 172 to 422 s each on 16 vCPUs (AMD EPYC).", "relaxation of the lowest candidates by B3LYP-D4 in C-PCM water, in PySCF, 5 runs (2 to 15 atoms): 12 to 233 s each on 4 vCPUs (AMD EPYC, Intel Xeon).", "vibrations by B3LYP-D4 in C-PCM water, in PySCF (13 atoms): 165 s on 16 vCPUs (AMD EPYC).", "vibrations by B3LYP-D4 in C-PCM water, in PySCF, 4 runs (2 to 15 atoms): 7 to 337 s each on 4 vCPUs (AMD EPYC).", "search by a learned potential (OrbMol-v2) plus a model of solvation, 3 runs (2 to 9 atoms): 11 to 208 s each on 4 vCPUs (AMD EPYC).", "def2-TZVPD single points in PySCF, in four functionals in SMD water, and in ωB97M-V also in C-PCM and a vacuum, 5 runs (2 to 15 atoms): 11 to 234 s each on 4 vCPUs (AMD EPYC, Intel Xeon)."]}